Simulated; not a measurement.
{"material": "amorphous SiO₂/largely crystalline HfO₂ with an oxide layer of 75% Ge and 25% Ba", "family": "dipole layers between amorphous silica and largely crystalline hafnia", "design": {"dopant": "Ba", "codopant": "Ge", "share": 75}, "added_cations_1e14_per_cm2": {"Ba": 1.81, "Ge": 5.44}, "method": "Learned potentials made this structure. NEP89 quenched the two films, and PET-MAD relaxed them, and then, with every mass set to 25 u, melted the middle of the stack at 5000 K, held it at 3200 K for 4.5 ps, cooled it to 1400 K in 9 ps and then to 100 K, and relaxed it. r²SCAN at 500 eV (PAW, Γ point, dipole correction) then relaxed it for up to 12 steps, towards 0.12 eV/Å. Atoms tagged 0 stayed where the potentials put them, and those tagged 2 moved as one body. The undoped stacks' and crystalline oxides' values were calculated beforehand in the DFT code, with the same PAW files. A threshold shift is the vacuum step of a blank, which is the same stack with a layer of HfO₂, less this stack's.", "check_against_measurements": "This method missed its check: for six elements, differences between mean shifts were 0.32 V off, where 0.25 was allowed and predicting no change gives 0.44. That supports a large change's direction, and not its size. The other quantities are unchecked. No measured shift was compared for Ba. No measured shift was compared for Ge.", "limits": "There is no silicon channel, gate metal or fixed charge, and the layer was put at the interface by hand. The potentials have no explicit long-range electrostatics. PET-MAD's energies favour large dipoles more than r²SCAN's do, so it probably exaggerates differences between layers. The slab's free faces can set its gap. The melt's height is fixed by an assumed volume for each oxide, which the added thickness mostly repeats.", "note": "This is one small glass. Its step scatters from glass to glass by 0.6 to 1.2 V, depending on the layer, so only the mean of many is a prediction. A state's shares are as the DFT code divides it among the atoms, and another division would give other shares.", "zero_of_the_shifts": "The blank only adds HfO₂ to HfO₂, which should shift nothing, yet its vacuum step lies 0.26 ± 0.05 V from that of the stack with no layer, for an unknown cause. So the zero of these shifts is unsure by about that much, and those from the blank were mostly more negative than the measured ones.", "threshold_shift_of_all_cells_V": {"mean": -0.513, "standard_error": 0.077, "cells": 126, "mean_from_the_stack_with_no_layer": -0.243}, "r2SCAN": {"vacuum_step_hafnia_less_silica_eV": -2.007, "slab_gap_eV": 2.807, "highest_filled_state_shares": {"O": 0.94, "Si": 0.04, "Hf": 0.0, "Ge": 0.0, "Ba": 0.01}, "lowest_empty_state_shares": {"O": 0.59, "Si": 0.01, "Hf": 0.05, "Ge": 0.34, "Ba": 0.01}, "threshold_shift_V": 0.904, "largest_force_left_eV_per_angstrom": 0.119, "dopants": {"Ba": {"effective_coordination_number": 5.39, "oxygen_bond_angstrom": 2.665, "share_of_its_oxygens_on_Si": 0.5, "share_of_its_oxygens_on_Hf": 0.43}, "Ge": {"effective_coordination_number": 4.38, "oxygen_bond_angstrom": 1.815, "share_of_its_oxygens_on_Si": 0.16, "share_of_its_oxygens_on_Hf": 0.58}}, "Si_O_Si_bridges": 45, "oxygens_on_one_Si": 6, "O_O_bonds": 0}, "structure_from_the_learned_potentials": {"cell_angstrom": [10.5, 10.5, 29.0], "elements": "O Si O Si O O Si Si O Si O Si O O O O Si O O O O Si Si O O O Si O O O O O Si O O O O Si O O O O Si O O Si Si Si O O O Si O O Si O O O O O O Si Si O O O O O Si Si Si Si O O O O O Hf O Hf O Hf O O O O Hf O O O Hf O O O Hf Hf O O O O O Hf O O O Hf O O O O O Hf Hf Hf Hf Hf Hf O O Hf O O O O Hf Hf O Hf O O Hf O Hf O O O O Hf Hf Hf O O O O Ge O O O O O O Ba O O O O Ba Ge O O Ge Ge O O Ge Ge", "tags": "1100011110000011101010000110011010101000100101000000110010011111111111001212111211112212122112111112212212221221121221222122121222221111221212111111111111111111111111", "positions_angstrom": [[3.494, 0.879, 13.029], [6.822, 1.13, 10.51], [5.775, 4.204, 5.414], [0.482, 7.724, 6.058], [7.397, 4.171, 7.424], [3.767, 3.392, 12.161], [4.36, 0.018, 11.962], [4.976, 8.005, 13.906], [8.118, 1.337, 11.479], [7.151, 4.893, 5.978], [1.87, 5.605, 8.293], [2.647, 4.184, 8.303], [4.549, 8.046, 6.316], [10.038, 4.964, 7.289], [6.799, 2.403, 9.491], [7.746, 5.238, 9.591], [6.609, 6.356, 9.536], [0.224, 9.252, 5.513], [7.47, 7.747, 9.694], [6.677, 8.81, 7.428], [5.574, 1.001, 11.514], [1.114, 0.074, 5.966], [10.056, 5.0, 5.658], [2.691, 8.866, 8.219], [0.391, 0.531, 7.334], [1.272, 4.232, 12.024], [2.713, 4.208, 11.269], [0.072, 7.45, 7.633], [1.223, 1.496, 5.185], [10.258, 5.868, 9.817], [1.505, 9.959, 16.211], [8.544, 4.627, 5.154], [2.832, 8.849, 9.889], [0.797, 4.043, 5.178], [3.013, 5.777, 11.198], [3.434, 2.932, 5.469], [6.886, 10.272, 9.648], [5.918, 7.465, 6.947], [4.088, 4.281, 7.568], [10.306, 6.548, 5.176], [4.568, 6.826, 12.89], [8.363, 1.619, 7.519], [0.286, 5.98, 8.314], [0.035, 1.983, 12.254], [2.669, 10.062, 6.019], [9.01, 5.081, 10.592], [9.507, 0.617, 8.142], [7.537, 9.067, 8.774], [5.611, 6.534, 8.239], [2.092, 7.518, 6.006], [8.942, 9.605, 8.246], [4.738, 3.371, 6.372], [4.783, 2.772, 14.441], [9.938, 1.132, 9.644], [7.131, 2.637, 7.909], [1.788, 3.089, 7.431], [9.369, 3.502, 10.492], [5.706, 2.26, 7.142], [6.842, 6.506, 6.01], [8.94, 5.708, 12.028], [4.126, 7.886, 10.296], [9.524, 1.983, 10.957], [4.36, 6.661, 11.289], [5.676, 5.919, 10.775], [2.72, 3.585, 9.798], [1.49, 8.424, 10.579], [4.96, 9.322, 12.938], [3.47, 10.205, 10.647], [3.556, 2.425, 13.447], [0.728, 3.162, 13.129], [1.808, 2.898, 5.794], [3.081, 8.616, 6.653], [3.432, 0.327, 18.143], [1.908, 9.026, 23.842], [0.339, 3.024, 18.326], [5.408, 9.024, 23.838], [5.471, 7.938, 19.5], [9.092, 4.171, 18.378], [0.069, 8.044, 17.763], [3.659, 2.626, 23.405], [0.088, 0.105, 18.372], [3.706, 1.565, 19.685], [3.338, 8.066, 17.73], [5.382, 5.464, 20.051], [3.661, 4.096, 22.014], [7.16, 4.095, 22.023], [5.213, 4.256, 18.207], [1.917, 6.583, 23.787], [0.255, 5.57, 18.086], [0.158, 4.099, 22.026], [7.157, 2.622, 23.409], [3.52, 3.084, 18.159], [1.867, 8.06, 19.769], [8.907, 6.582, 23.794], [3.724, 7.007, 19.701], [0.183, 1.565, 19.766], [1.868, 6.196, 16.011], [3.462, 5.6, 18.213], [1.888, 0.239, 20.146], [1.912, 3.775, 23.834], [7.162, 1.37, 21.823], [7.058, 6.463, 16.115], [3.666, 6.624, 21.828], [0.15, 1.373, 21.828], [2.036, 2.71, 14.002], [5.411, 5.213, 22.311], [0.156, 9.344, 22.029], [7.161, 6.622, 21.832], [10.437, 7.922, 15.049], [3.656, 9.344, 22.022], [8.906, 3.773, 23.842], [8.855, 9.508, 18.429], [1.933, 4.151, 18.742], [3.659, 7.875, 23.415], [1.887, 9.597, 18.279], [0.158, 7.878, 23.422], [8.908, 5.214, 22.318], [8.998, 10.155, 16.323], [5.409, 1.33, 23.774], [7.158, 7.874, 23.419], [3.657, 1.369, 21.823], [8.699, 2.688, 19.612], [7.16, 9.342, 22.024], [5.409, 6.58, 23.788], [0.15, 6.901, 19.744], [0.156, 2.626, 23.412], [7.199, 5.264, 18.069], [5.409, 10.458, 22.305], [0.16, 6.625, 21.837], [8.906, 9.026, 23.846], [1.906, 10.462, 22.311], [5.405, 3.772, 23.835], [7.12, 6.795, 19.584], [1.818, 5.522, 20.225], [8.986, 5.47, 20.1], [8.868, 7.998, 19.824], [1.906, 1.334, 23.779], [8.906, 10.462, 22.312], [7.059, 1.4, 19.773], [1.911, 5.215, 22.312], [1.979, 2.741, 20.162], [8.904, 1.331, 23.786], [8.063, 2.424, 14.398], [6.042, 2.969, 16.872], [3.484, 6.826, 16.465], [8.931, 3.239, 16.634], [3.856, 8.006, 15.111], [8.905, 0.197, 20.215], [10.28, 4.021, 14.125], [7.166, 4.626, 14.983], [9.196, 5.844, 15.963], [0.483, 7.072, 12.321], [7.308, 0.22, 18.21], [5.096, 5.964, 16.47], [5.347, 0.318, 20.228], [6.596, 0.727, 15.204], [5.372, 9.68, 17.01], [8.335, 0.69, 14.951], [6.386, 7.774, 14.732], [5.584, 2.779, 19.56], [8.868, 4.076, 15.128], [0.026, 9.635, 15.436], [9.726, 0.031, 14.054], [7.517, 7.819, 17.581], [6.341, 2.663, 15.208], [0.217, 6.76, 16.473]]}, "structure_after_r2SCAN": {"cell_angstrom": [10.5, 10.5, 29.0], "elements": "O Si O Si O O Si Si O Si O Si O O O O Si O O O O Si Si O O O Si O O O O O Si O O O O Si O O O O Si O O Si Si Si O O O Si O O Si O O O O O O Si Si O O O O O Si Si Si Si O O O O O Hf O Hf O Hf O O O O Hf O O O Hf O O O Hf Hf O O O O O Hf O O O Hf O O O O O Hf Hf Hf Hf Hf Hf O O Hf O O O O Hf Hf O Hf O O Hf O Hf O O O O Hf Hf Hf O O O O Ge O O O O O O Ba O O O O Ba Ge O O Ge Ge O O Ge Ge", "tags": "1100011110000011101010000110011010101000100101000000110010011111111111001212111211112212122112111112212212221221121221222122121222221111221212111111111111111111111111", "positions_angstrom": [[3.345, 1.121, 12.882], [6.786, 1.142, 10.487], [5.775, 4.204, 5.414], [0.482, 7.724, 6.058], [7.397, 4.171, 7.424], [3.666, 3.642, 12.17], [4.195, 0.209, 11.849], [4.595, 8.152, 13.764], [8.081, 1.366, 11.452], [7.151, 4.893, 5.978], [1.87, 5.605, 8.293], [2.647, 4.184, 8.303], [4.549, 8.046, 6.316], [10.038, 4.964, 7.289], [6.774, 2.413, 9.477], [7.667, 5.239, 9.622], [6.573, 6.387, 9.558], [0.224, 9.252, 5.513], [7.463, 7.757, 9.706], [6.677, 8.81, 7.428], [5.518, 1.065, 11.471], [1.114, 0.074, 5.966], [10.056, 5.0, 5.658], [2.691, 8.866, 8.219], [0.391, 0.531, 7.334], [1.169, 4.399, 11.964], [2.606, 4.337, 11.197], [0.072, 7.45, 7.633], [1.223, 1.496, 5.185], [10.199, 5.897, 9.806], [1.095, 10.216, 15.96], [8.544, 4.627, 5.154], [2.792, 8.969, 9.857], [0.797, 4.043, 5.178], [2.914, 5.885, 10.945], [3.434, 2.932, 5.469], [6.874, 10.27, 9.65], [5.918, 7.465, 6.947], [4.088, 4.281, 7.568], [10.306, 6.548, 5.176], [4.278, 6.915, 12.8], [8.363, 1.619, 7.519], [0.286, 5.98, 8.314], [-0.025, 2.117, 12.206], [2.669, 10.062, 6.019], [8.965, 5.064, 10.566], [9.507, 0.617, 8.142], [7.537, 9.067, 8.774], [5.611, 6.534, 8.239], [2.092, 7.518, 6.006], [8.942, 9.605, 8.246], [4.738, 3.371, 6.372], [4.473, 2.99, 14.498], [9.931, 1.107, 9.65], [7.131, 2.637, 7.909], [1.788, 3.089, 7.431], [9.333, 3.501, 10.356], [5.706, 2.26, 7.142], [6.842, 6.506, 6.01], [8.888, 5.609, 12.04], [4.115, 8.057, 10.278], [9.481, 2.01, 10.911], [4.244, 6.762, 11.189], [5.609, 6.032, 10.799], [2.655, 3.569, 9.796], [1.474, 8.543, 10.592], [4.625, 9.466, 12.829], [3.366, 10.398, 10.502], [3.369, 2.635, 13.402], [0.581, 3.342, 13.07], [1.808, 2.898, 5.794], [3.081, 8.616, 6.653], [2.943, 0.598, 17.877], [1.393, 9.304, 23.567], [-0.174, 3.282, 18.104], [4.893, 9.302, 23.563], [4.98, 8.203, 19.285], [8.579, 4.412, 18.144], [-0.402, 8.288, 17.477], [3.144, 2.905, 23.129], [-0.4, 0.354, 18.103], [3.213, 1.835, 19.415], [2.884, 8.327, 17.479], [4.871, 5.724, 19.777], [3.146, 4.374, 21.738], [6.645, 4.373, 21.748], [4.743, 4.507, 17.98], [1.402, 6.861, 23.512], [-0.249, 5.825, 17.799], [-0.357, 4.377, 21.751], [6.642, 2.9, 23.134], [3.05, 3.358, 17.883], [1.368, 8.32, 19.504], [8.392, 6.86, 23.519], [3.229, 7.282, 19.442], [-0.326, 1.804, 19.494], [1.431, 6.402, 15.763], [2.966, 5.878, 17.935], [1.384, 0.502, 19.879], [1.397, 4.053, 23.559], [6.647, 1.648, 21.548], [6.64, 6.668, 15.919], [3.151, 6.903, 21.553], [-0.364, 1.651, 21.553], [1.861, 2.894, 13.963], [4.896, 5.492, 22.036], [-0.359, 9.623, 21.754], [6.646, 6.901, 21.557], [10.1, 8.152, 14.771], [3.142, 9.622, 21.747], [8.391, 4.052, 23.567], [8.353, 9.762, 18.13], [1.434, 4.4, 18.461], [3.144, 8.154, 23.14], [1.412, 9.86, 18.012], [-0.357, 8.156, 23.147], [8.393, 5.493, 22.043], [8.583, 10.351, 16.031], [4.894, 1.609, 23.499], [6.643, 8.153, 23.143], [3.142, 1.648, 21.548], [8.173, 2.934, 19.358], [6.645, 9.62, 21.749], [4.895, 6.858, 23.513], [-0.345, 7.165, 19.467], [-0.358, 2.905, 23.137], [6.741, 5.55, 17.844], [4.894, 10.736, 22.03], [-0.355, 6.903, 21.562], [8.391, 9.304, 23.571], [1.392, 10.74, 22.036], [4.891, 4.051, 23.56], [6.637, 7.092, 19.331], [1.316, 5.775, 19.943], [8.506, 5.736, 19.843], [8.39, 8.269, 19.559], [1.391, 1.613, 23.504], [8.392, 10.74, 22.037], [6.544, 1.643, 19.484], [1.396, 5.493, 22.037], [1.492, 3.004, 19.881], [8.389, 1.61, 23.51], [7.791, 2.69, 14.144], [5.777, 3.208, 16.796], [3.04, 7.016, 16.273], [8.515, 3.576, 16.367], [3.416, 8.168, 14.899], [8.392, 0.455, 19.931], [10.128, 4.166, 14.085], [6.775, 4.812, 14.753], [8.767, 6.126, 15.607], [0.412, 7.146, 12.252], [6.797, 0.444, 17.926], [4.666, 6.147, 16.252], [4.84, 0.572, 19.956], [6.284, 1.049, 14.99], [4.858, 10.01, 16.628], [7.997, 0.946, 14.655], [5.992, 8.003, 14.598], [5.06, 3.036, 19.352], [8.553, 4.349, 14.814], [-0.368, 9.856, 15.17], [9.39, 0.269, 13.792], [7.034, 8.076, 17.347], [6.104, 2.983, 15.101], [-0.214, 6.994, 16.204]]}, "run_times": ["melt and quench of 2 cells with the learned potential PET-MAD, 64 runs (166 atoms): 2,185 to 6,612 s each on 4 vCPUs (AMD EPYC, Intel Xeon).", "r²SCAN relaxation, 128 runs (166 atoms): 106 to 1,053 s each on 16 vCPUs (AMD EPYC, Intel Xeon).", "HSE06 single point, 4 runs (166 atoms): 388 to 528 s each on 16 vCPUs (AMD EPYC)."]}